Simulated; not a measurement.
{"material": "amorphous SiO₂/largely crystalline HfO₂ with an oxide layer of Tm, at 10.9×10¹⁴ cations/cm²", "family": "thinner and thicker dipole layers between amorphous silica and largely crystalline hafnia", "design": {"dopant": "Tm", "codopant": null, "share": 50, "cations": 12}, "added_cations_1e14_per_cm2": {"Tm": 10.88}, "method": "Learned potentials made this structure. NEP89 quenched the two films, and PET-MAD relaxed them, and then, with every mass set to 25 u, melted the middle of the stack at 5000 K, held it at 3200 K for 4.5 ps, cooled it to 1400 K in 9 ps and then to 100 K, and relaxed it. r²SCAN in our DFT code at 500 eV (PAW, Γ point, dipole correction) then relaxed it for up to 12 steps, towards 0.12 eV/Å. Atoms tagged 0 stayed where the potentials put them, and those tagged 2 moved as one body. The undoped stacks' and crystalline oxides' values were calculated beforehand in our DFT code, with the same PAW files. A threshold shift is the vacuum step of a blank, which is the same stack with a layer of HfO₂, less this stack's. The learned potential is poor for open 4f shells, so it melted Lu in place of Tm, and only the DFT relaxation tells the two apart. There Tm is trivalent, with its 4f electrons held in the core, so their levels are left out of the gap. The blank's layer has as many cations as this one. What HSE06 adds to the blank is taken from a blank with eight. No cell was tested for whether bonds still join the silica to the hafnia.", "check_against_measurements": "At this dose the method failed its check. With La, Al and Y, mean shifts from the blank were 0.37 V off, where predicting no shift gives 0.29, though the three came out in the measured order. From the stack with no layer, which wasn't the check's zero, they were 0.20 V off. The measured values were interpolated or scaled from other doses, and the other elements and quantities are unchecked at this one. No measured shift was compared for Tm.", "limits": "There is no silicon channel, gate metal or fixed charge, and the layer was put at the interface by hand. The potentials have no explicit long-range electrostatics. PET-MAD's energies favour large dipoles more than r²SCAN's do, so it probably exaggerates differences between layers. The slab's free faces can set its gap. The melt's height is fixed by an assumed volume for each oxide, which the added thickness mostly repeats.", "note": "This is one small glass. Its step scatters from glass to glass by 0.6 to 1.2 V, depending on the layer, so only the mean of many is a prediction. A state's shares are as our DFT code divides it among the atoms, and another division would give other shares.", "caution": "Some of these results are doubtful; see the notes after them.", "zero_of_the_shifts": "The blank only adds HfO₂ to HfO₂, which should shift nothing, yet its vacuum step lies 0.41 ± 0.05 V from that of the stack with no layer, for an unknown cause. So the zero of these shifts is unsure by about that much, and those from the blank were mostly more negative than the measured ones. This layer's mean shift is negative from the blank and positive from the stack with no layer, so the calculation doesn't show which way it moves a threshold.", "threshold_shift_of_all_cells_V": {"mean": -0.392, "standard_error": 0.08, "cells": 128, "mean_from_the_stack_with_no_layer": 0.018}, "r2SCAN": {"vacuum_step_hafnia_less_silica_eV": -0.334, "slab_gap_eV": 3.931, "highest_filled_state_shares": {"O": 0.95, "Si": 0.0, "Hf": 0.05, "Tm": 0.0}, "lowest_empty_state_shares": {"O": 0.64, "Si": 0.08, "Hf": 0.09, "Tm": 0.2}, "threshold_shift_V": -1.589, "largest_force_left_eV_per_angstrom": 0.242, "dopants": {"Tm": {"effective_coordination_number": 5.47, "oxygen_bond_angstrom": 2.234, "share_of_its_oxygens_on_Si": 0.47, "share_of_its_oxygens_on_Hf": 0.56}}, "Si_O_Si_bridges": 39, "oxygens_on_one_Si": 18, "O_O_bonds": 0}, "structure_from_the_learned_potentials": {"cell_angstrom": [10.5, 10.5, 31.0], "elements": "O O O O O O Si O Si Si Si O O O O O Si Si Si O O O O O O Si Si Si O O O Si O O O O Si O O O O Si O O O O Si Si O O Si Si O O Si O O O O O Si Si Si Si O O O Si O O O Si O O Hf O O Hf Hf Hf O O O Hf O O O O Hf O O O Hf O O Hf O O O O Hf O Hf O O Hf O O O O O O Hf Hf Hf O Hf Hf O O O Hf Hf O Hf O O O Hf O Hf O O O O O O O O Hf Hf O O Hf O O Tm O O Tm Tm O O O O O O O Tm O Tm O O O Tm Tm O Tm O O Tm Tm Tm Tm", "tags": "010001100100101110101101100111011110100001101111011100001100000110101010222211121121122122122121222111221222211122111111122211121211212121222211111111111111111111111111111111", "positions_angstrom": [[2.609, 7.785, 8.534], [8.575, 8.535, 11.948], [5.663, 5.964, 8.751], [4.306, 8.141, 6.586], [8.296, 1.01, 6.422], [9.803, 0.241, 11.153], [8.851, 4.336, 11.818], [8.242, 5.737, 7.746], [5.286, 4.387, 8.685], [5.568, 8.548, 13.629], [10.488, 8.053, 6.7], [6.395, 3.799, 7.675], [6.219, 3.783, 14.459], [2.153, 3.563, 5.966], [5.052, 3.657, 10.134], [1.244, 9.788, 9.719], [2.253, 5.957, 11.115], [8.825, 5.439, 6.259], [1.286, 8.206, 9.336], [3.838, 4.085, 8.023], [4.817, 0.981, 10.424], [3.121, 2.406, 11.82], [0.274, 1.742, 6.256], [7.41, 4.949, 11.496], [4.632, 9.381, 16.539], [6.728, 1.001, 6.753], [0.624, 3.317, 6.5], [3.109, 6.873, 13.853], [7.576, 7.193, 10.018], [8.714, 3.022, 12.819], [6.477, 1.127, 8.38], [5.81, 0.149, 9.49], [1.959, 6.35, 12.756], [6.824, 9.781, 10.434], [5.588, 2.735, 12.278], [6.797, 8.0, 7.77], [0.561, 3.594, 9.709], [1.538, 8.068, 6.182], [9.853, 0.628, 8.45], [2.889, 5.972, 6.51], [6.051, 10.086, 6.329], [2.399, 2.166, 13.31], [0.905, 2.012, 10.012], [4.785, 4.361, 5.606], [3.837, 5.91, 11.1], [1.616, 4.625, 10.416], [6.919, 3.203, 15.857], [0.211, 0.553, 9.833], [9.567, 6.902, 5.962], [9.626, 3.94, 10.408], [9.457, 9.81, 12.441], [7.232, 8.336, 11.092], [9.976, 4.324, 5.93], [4.895, 9.647, 8.65], [7.15, 6.618, 8.563], [6.222, 2.207, 5.769], [3.848, 6.064, 16.452], [1.332, 7.232, 10.611], [7.487, 4.775, 5.497], [0.604, 3.731, 8.054], [3.409, 4.463, 6.489], [5.507, 8.925, 7.332], [6.265, 3.812, 6.055], [4.559, 2.394, 11.111], [6.102, 7.877, 12.209], [0.049, 7.833, 8.351], [9.704, 5.348, 12.779], [2.859, 7.511, 6.95], [5.708, 10.179, 13.77], [9.984, 9.557, 6.351], [3.543, 2.273, 14.561], [9.77, 0.587, 6.843], [8.932, 3.659, 23.489], [1.939, 8.91, 23.496], [7.182, 10.324, 23.975], [3.682, 1.264, 25.503], [9.259, 9.77, 19.601], [5.212, 8.888, 21.36], [4.673, 2.96, 18.769], [5.434, 2.411, 25.077], [3.202, 2.754, 20.111], [6.214, 2.177, 19.432], [3.688, 8.955, 25.455], [0.045, 0.936, 20.076], [5.18, 9.936, 19.671], [1.936, 6.188, 23.687], [7.185, 6.515, 25.499], [0.17, 4.916, 21.773], [7.184, 5.074, 23.973], [1.935, 3.66, 23.492], [0.504, 2.421, 21.324], [5.437, 3.657, 23.49], [3.684, 10.323, 23.978], [7.445, 4.739, 21.718], [8.934, 8.908, 23.493], [1.648, 6.01, 16.694], [0.186, 6.515, 25.501], [5.433, 0.937, 23.689], [7.185, 1.265, 25.499], [7.205, 9.661, 21.579], [2.049, 3.775, 21.301], [5.692, 3.504, 16.905], [8.933, 2.412, 25.074], [3.686, 3.706, 25.449], [3.371, 7.779, 21.262], [1.936, 7.659, 25.079], [1.935, 0.938, 23.688], [0.184, 1.266, 25.502], [3.686, 6.513, 25.5], [3.812, 7.676, 18.54], [3.576, 5.031, 21.833], [9.333, 9.039, 15.952], [0.184, 10.325, 23.977], [3.685, 5.074, 23.973], [9.027, 3.536, 21.349], [8.686, 7.227, 20.037], [0.038, 6.066, 19.962], [1.662, 2.058, 16.949], [9.139, 4.637, 19.639], [0.18, 5.613, 15.431], [0.52, 1.929, 18.456], [5.435, 7.66, 25.075], [1.934, 2.411, 25.077], [0.184, 8.956, 25.452], [3.865, 6.182, 20.164], [3.647, 10.175, 21.922], [7.352, 9.826, 17.688], [8.934, 0.935, 23.687], [1.945, 9.126, 21.417], [5.433, 8.909, 23.49], [5.156, 7.476, 17.042], [0.36, 6.811, 18.047], [5.435, 6.186, 23.684], [0.104, 10.152, 21.856], [7.182, 8.957, 25.449], [8.683, 1.73, 20.496], [7.184, 3.708, 25.451], [5.087, 4.925, 19.171], [0.182, 3.707, 25.448], [0.184, 5.075, 23.974], [8.935, 7.66, 25.078], [8.935, 6.187, 23.687], [0.434, 7.683, 21.161], [9.104, 8.733, 21.344], [1.313, 3.296, 13.48], [2.176, 4.04, 16.658], [0.091, 6.944, 13.753], [1.746, 10.13, 19.687], [6.978, 1.56, 15.508], [3.491, 9.969, 18.351], [8.772, 8.246, 17.939], [8.382, 3.751, 16.029], [5.726, 7.063, 20.686], [8.66, 0.165, 13.581], [0.184, 1.895, 15.591], [0.16, 9.059, 13.222], [3.924, 8.294, 13.627], [1.979, 0.001, 16.36], [4.223, 4.152, 15.455], [2.028, 0.59, 13.575], [7.092, 5.678, 19.772], [4.19, 5.669, 13.864], [1.952, 5.296, 19.758], [6.256, 7.952, 14.97], [10.002, 3.708, 14.586], [0.292, 10.373, 15.014], [2.034, 7.281, 15.026], [7.165, 0.371, 19.568], [6.936, 6.99, 17.822], [3.632, 1.596, 17.554], [7.352, 9.903, 15.631], [3.687, 0.115, 15.004], [7.091, 1.792, 13.378], [5.486, 4.995, 12.173]]}, "structure_after_r2SCAN": {"cell_angstrom": [10.5, 10.5, 31.0], "elements": "O O O O O O Si O Si Si Si O O O O O Si Si Si O O O O O O Si Si Si O O O Si O O O O Si O O O O Si O O O O Si Si O O Si Si O O Si O O O O O Si Si Si Si O O O Si O O O Si O O Hf O O Hf Hf Hf O O O Hf O O O O Hf O O O Hf O O Hf O O O O Hf O Hf O O Hf O O O O O O Hf Hf Hf O Hf Hf O O O Hf Hf O Hf O O O Hf O Hf O O O O O O O O Hf Hf O O Hf O O Tm O O Tm Tm O O O O O O O Tm O Tm O O O Tm Tm O Tm O O Tm Tm Tm Tm", "tags": "010001100100101110101101100111011110100001101111011100001100000110101010222211121121122122122121222111221222211122111111122211121211212121222211111111111111111111111111111111", "positions_angstrom": [[2.609, 7.785, 8.534], [8.723, 8.584, 11.921], [5.663, 5.964, 8.751], [4.306, 8.141, 6.586], [8.296, 1.01, 6.422], [9.83, 0.334, 11.136], [9.029, 4.47, 11.848], [8.242, 5.737, 7.746], [5.286, 4.387, 8.685], [5.737, 8.518, 13.517], [10.488, 8.053, 6.7], [6.395, 3.799, 7.675], [6.428, 3.924, 14.296], [2.153, 3.563, 5.966], [5.175, 3.653, 10.116], [1.241, 9.792, 9.709], [2.325, 5.979, 11.121], [8.825, 5.439, 6.259], [1.288, 8.203, 9.342], [3.838, 4.085, 8.023], [4.857, 0.935, 10.413], [3.376, 2.556, 11.815], [0.274, 1.742, 6.256], [7.554, 5.005, 11.536], [5.423, 9.599, 16.455], [6.728, 1.001, 6.753], [0.624, 3.317, 6.5], [3.22, 6.958, 13.744], [7.704, 7.197, 9.966], [9.007, 3.094, 12.757], [6.477, 1.127, 8.38], [5.855, 0.111, 9.484], [2.02, 6.412, 12.748], [6.925, 9.768, 10.38], [5.898, 2.622, 12.148], [6.797, 8.0, 7.77], [0.647, 3.637, 9.71], [1.538, 8.068, 6.182], [9.853, 0.628, 8.45], [2.889, 5.972, 6.51], [6.051, 10.086, 6.329], [2.676, 2.227, 13.275], [0.962, 2.038, 9.982], [4.785, 4.361, 5.606], [3.915, 5.923, 11.109], [1.75, 4.635, 10.376], [7.071, 3.18, 15.631], [0.248, 0.59, 9.811], [9.567, 6.902, 5.962], [9.752, 4.083, 10.41], [9.639, 9.848, 12.414], [7.386, 8.337, 11.047], [9.976, 4.324, 5.93], [4.895, 9.647, 8.65], [7.15, 6.618, 8.563], [6.222, 2.207, 5.769], [4.149, 6.302, 16.409], [1.358, 7.215, 10.595], [7.487, 4.775, 5.497], [0.604, 3.731, 8.054], [3.409, 4.463, 6.489], [5.507, 8.925, 7.332], [6.265, 3.812, 6.055], [4.761, 2.372, 11.072], [6.258, 7.822, 12.116], [0.049, 7.833, 8.351], [9.829, 5.465, 12.873], [2.859, 7.511, 6.95], [5.992, 10.126, 13.626], [9.984, 9.557, 6.351], [3.727, 2.58, 14.54], [9.77, 0.587, 6.843], [9.62, 3.958, 23.355], [2.627, 9.209, 23.362], [7.87, 10.623, 23.84], [4.37, 1.563, 25.369], [9.935, 10.037, 19.464], [5.894, 9.172, 21.221], [5.258, 3.204, 18.676], [6.122, 2.71, 24.943], [3.806, 2.987, 20.017], [6.846, 2.461, 19.261], [4.375, 9.254, 25.32], [0.703, 1.207, 19.968], [5.895, 10.195, 19.514], [2.623, 6.487, 23.552], [7.873, 6.814, 25.364], [0.831, 5.209, 21.652], [7.872, 5.372, 23.838], [2.622, 3.959, 23.357], [1.145, 2.723, 21.188], [6.125, 3.956, 23.356], [4.371, 10.622, 23.843], [8.108, 5.018, 21.595], [9.622, 9.207, 23.358], [1.989, 6.136, 16.622], [0.873, 6.813, 25.366], [6.12, 1.235, 23.554], [7.872, 1.564, 25.364], [7.883, 9.952, 21.43], [2.696, 4.08, 21.181], [6.089, 3.757, 16.784], [9.621, 2.71, 24.94], [4.373, 4.005, 25.314], [4.031, 8.076, 21.106], [2.624, 7.958, 24.944], [2.622, 1.237, 23.554], [0.871, 1.565, 25.367], [4.374, 6.812, 25.365], [4.436, 7.969, 18.424], [4.228, 5.324, 21.683], [9.82, 8.729, 15.593], [0.872, 10.624, 23.842], [4.372, 5.372, 23.838], [9.691, 3.805, 21.228], [9.297, 7.505, 19.92], [0.66, 6.362, 19.893], [2.202, 2.171, 16.793], [9.785, 4.911, 19.524], [0.464, 5.603, 15.465], [1.098, 2.155, 18.315], [6.123, 7.959, 24.94], [2.622, 2.71, 24.942], [0.871, 9.255, 25.318], [4.495, 6.472, 20.019], [4.337, 10.462, 21.776], [8.21, 10.204, 17.435], [9.622, 1.234, 23.552], [2.623, 9.421, 21.302], [6.12, 9.207, 23.355], [5.656, 7.61, 16.878], [0.849, 7.097, 17.952], [6.123, 6.484, 23.55], [0.776, 10.446, 21.728], [7.87, 9.256, 25.314], [9.337, 2.01, 20.362], [7.872, 4.007, 25.316], [5.695, 5.188, 19.019], [0.869, 4.006, 25.313], [0.872, 5.374, 23.839], [9.623, 7.959, 24.943], [9.623, 6.486, 23.552], [1.09, 7.979, 21.043], [9.766, 9.026, 21.212], [1.442, 3.2, 13.271], [2.554, 4.177, 16.569], [0.104, 7.124, 13.966], [2.421, 10.424, 19.574], [6.747, 1.545, 15.293], [4.15, 10.191, 18.252], [9.386, 8.446, 17.786], [8.627, 3.33, 15.736], [6.366, 7.329, 20.548], [8.845, 0.16, 13.591], [0.703, 1.817, 15.489], [0.443, 9.176, 13.064], [4.111, 8.306, 13.504], [2.66, 0.084, 16.316], [4.506, 4.393, 15.458], [2.599, 0.62, 13.576], [7.716, 5.919, 19.674], [4.276, 5.73, 13.809], [2.569, 5.59, 19.601], [6.493, 7.88, 14.812], [10.338, 3.711, 14.516], [1.016, 10.305, 14.922], [2.209, 7.429, 14.97], [7.86, 0.659, 19.374], [7.482, 7.302, 17.632], [4.233, 1.816, 17.38], [7.669, 9.884, 15.47], [4.449, 0.544, 15.069], [7.443, 1.819, 13.23], [5.616, 4.965, 12.191]]}, "notes_on_the_results": {"known_limit": "Where our DFT code holds a lanthanide's 4f shell in the core, it uses pslibrary's PAW files with an added f projector. That projector was set by agreement with VASP, so a repeat in VASP isn't wholly independent. "}, "run_times": ["melt and quench of 2 cells with the learned potential PET-MAD, 64 runs (174 atoms): 3,238 to 5,021 s each on 4 vCPUs (AMD EPYC).", "r²SCAN relaxation in our DFT code, 128 runs (174 atoms): 156 to 1,093 s each on 16 vCPUs (AMD EPYC, Intel Xeon).", "HSE06 single point in our DFT code, 4 runs (174 atoms): 609 to 1,750 s each on 16 vCPUs (AMD EPYC, Intel Xeon)."]}